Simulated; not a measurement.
{"formula": "Zn2FeSbO6", "space_group": "R3", "property": "magnetic ordering temperature, exchange couplings and magnons", "method": {"name": "r²SCAN+U (U = 2.5 eV on Fe) fit to collinear orders' energies, with a classical Monte Carlo", "program": "The DFT code and UppASD 6.0.2", "known_error": "On oxides and fluorides with a U it was mostly too low, and came within a quarter of the measured ordering temperature for 7 of 9 in our first test but only 1 of 11 in a second, where it gave 0.1 to 2 times the measured one, and it was far too high for a ferromagnetic iodide."}, "notes": ["These values belong to the calculated collinear order, which may well not be the real one, and another order would have others.", "The couplings are from the energies of collinear orders, with the relaxed crystal held. 18 runs were made, in cells of up to 40 atoms. The k-meshes have 24 to 60 points.", "The model leaves out anisotropy, which can hold a collinear order against a small gain.", "The Curie–Weiss temperature is much rougher than an ordering temperature, and can have the wrong sign where couplings compete.", "A coupling's neighbours are the number of such pairs that an atom of its first site has, on average.", "With the same couplings, quantum spins S would have mean-field and Curie–Weiss temperatures (S + 1)/S times as large as these classical ones.", "With a U the couplings and magnons may still be too strong. Classical spins order too low, which can hide that in the temperature.", "The values leave out spin–orbit coupling.", "The remaining notes are on the crystal's structure and ground state.", "In our tests on oxides, the gap in r²SCAN with a U missed measured ones by 0.5 eV on average, and was about as often too wide as too narrow.", "r²SCAN+U can choose the wrong magnetic order, or give one to a crystal that really has none."], "caution": "Some of these results are doubtful; see the notes after them.", "values": {"neel_temperature_K": null, "mean_field_temperature_K": null, "curie_weiss_temperature_K": -60, "model_keeps_the_order": false, "magnon_bandwidth_meV": null, "mean_spins_with_what_they_induce_μB": {"Fe": 5.0}, "chief_couplings": [{"pair": "Fe–Fe", "distance_Å": 5.18, "neighbours": 6, "spins": "67% opposed", "J_meV": -0.96}, {"pair": "Fe–Fe", "distance_Å": 5.47, "neighbours": 6, "spins": "67% opposed", "J_meV": -1.56}, {"pair": "Fe–Fe", "distance_Å": 7.53, "neighbours": 6, "spins": "parallel", "J_meV": 0.01}, {"pair": "Fe–Fe", "distance_Å": 8.97, "neighbours": 6, "spins": "67% opposed", "J_meV": -0.06}, {"pair": "Fe–Fe", "distance_Å": 9.14, "neighbours": 12, "spins": "67% opposed", "J_meV": 0.0}]}, "structure": {"cell": {"a": 5.177, "c": 13.759}, "sites": [["Zn", "3a", 0, 0, 0], ["Zn", "3a", 0, 0, 0.4954], ["Fe", "3a", 0, 0, 0.2184], ["Sb", "3a", 0, 0, 0.7135], ["O", "9b", 0.0396, 0.3468, 0.7857], ["O", "9b", 0.0425, 0.6872, 0.2874]], "relaxed_in": "r²SCAN+U (U = 2.5 eV on Fe)", "starting_structure": "a calculated one from the Alexandria database"}, "ground_state": {"method": "r²SCAN+U", "program": "dft", "energy_above_hull_meV_per_atom": 21, "magnetic_order": "antiferromagnetic"}, "notes_on_the_results": {"notes": ["They are fitted to E = −Σ J e·e over pairs of unit vectors, so a positive J favours parallel spins. There are 6 couplings, out to 9.1 Å, which take in those of longer bonds. The fit misses the energies by 0.00 meV per spin, where those energies span 10 meV per spin.", "All of one atom's couplings add up to: Fe +5.26 meV. In such a sum each counts as positive where it favours this order. In the model, parallel spins lie 10 meV per spin above this order, with the structure held.", "Cooled in UppASD, the model ends in a spiral or canted state, 0.18 meV per spin below this order. That gain is 6.4% of the cooled state's energy. In that state the Fe–Fe pairs at 5.18 Å that are opposed in this order have a mean cosine of −0.62, and the Fe–Fe pairs at 5.47 Å that are parallel in this order have a mean cosine of +0.17.", "In a classical Monte Carlo (UppASD) the cooled state orders at 7.8 K, against 22 K in mean field. Since that state isn't the collinear order that was calculated, neither of its temperatures is given as a value."]}, "run_times": {"this_property": ["r²SCAN+U single point, 16 runs (spin-polarised): from 9 s (20 atoms, 48 k-points) to 38 s (40 atoms, 24 k-points) on 16 vCPUs (AMD EPYC), summing to 6.0 min.", "r²SCAN+U single point, 2 runs (20 atoms, 49 k-points, spin-polarised): 16 s each on 4 vCPUs (AMD EPYC).", "UppASD, classical Heisenberg Monte Carlo temperature scan with the model's ground state (2 spins and 36 couplings per cell, supercells of some thousands of spins): 22 s on 16 vCPUs (Intel Xeon).", "Together these used 1.7 vCPU-hours."]}}